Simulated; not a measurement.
{"formula": "GaAl2P3", "space_group": "Cc", "property": "Bader charges", "method": {"name": "r²SCAN, with Bader's analysis of the density", "program": "our DFT code", "known_error": "In our tests on over 100 crystals, our DFT code's and VASP's mean charges of an element differed by 0.01 e in the median, and by about 0.3 e at most, in perchlorates, where our DFT code's match a calculation with all the electrons."}, "notes": ["Sites are numbered by element in the order of the structure's list, and are given only where an element's atoms differ by 0.05 e or more.", "A Bader charge is not an oxidation state: in a salt it's usually smaller, and in an alloy it also counts how the atoms share the space.", "Our own script averages the atoms' charges, and gives any maximum of the density on a bond between two like atoms of a non-metal or metalloid to those atoms.", "The remaining notes are on the crystal's structure and ground state.", "The gap in r²SCAN is typically 20 to 30% too narrow, by our tests."], "values": {"mean_charges_e": {"Ga": 0.92, "Al": 2.19, "P": -1.76}, "charges_of_unlike_sites_e": {"P1": -1.55, "P2": -1.87, "P3": -1.87}, "mean_basin_volumes_Å3": {"Ga": 14.8, "Al": 6.3, "P": 31.8}}, "structure": {"cell": {"a": 6.702, "b": 11.606, "c": 6.701, "beta": 109.48}, "sites": [["Ga", "4a", 0, 0.083, 0], ["Al", "4a", 0.0002, 0.2499, 0.5001], ["Al", "4a", 0.4996, 0.0834, 0.5], ["P", "4a", 0.3749, 0.4168, 0.1252], ["P", "4a", 0.3752, 0.2503, 0.6251], ["P", "4a", 0.3749, 0.0834, 0.125]], "relaxed_in": "r²SCAN", "starting_structure": "a calculated one from the Alexandria database"}, "ground_state": {"method": "r²SCAN", "program": "our DFT code", "energy_above_hull_meV_per_atom": 3, "magnetic_order": "none"}, "run_times": {"this_property": ["Our DFT code, r²SCAN single point with Bader charges (12 atoms, 180 k-points): 20 s on 4 vCPUs (AMD EPYC)."]}}